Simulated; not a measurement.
{"subject": "Segregation of Ag to the coincidence interface of Ir(111) with Si-terminated 3C-SiC(111)", "series": ["Guests at the coincidence interface of Ir(111) with Si-terminated 3C-SiC(111), in which the guest changes", "Ag at the interfaces of Ir (fcc), in which the other material or the faces that meet changes"], "method": "Plane-wave PAW r²SCAN, at a cutoff of 570 eV, with no spin–orbit coupling, zero-point energy or entropy. The periodic cell has 144 sites and one guest for every 0.77 nm² of the interface, 9.4 Å from its images. Its size is fixed, and its second interface, whose atoms are held, is 13.2 Å away across the Ir. The learned potential PET-MAD proposed forms at the interface from 19 starts. r²SCAN relaxed 4 of those forms, mostly the likeliest to be lowest. The perfect crystal, in a cell of 108 sites, was searched likewise. The starts had the guest both on sites and in holes, and an atom that it replaces goes to the perfect crystal. A guest beside a vacancy wasn't tried, and a large one may lie lower there. Nor was it tried on the sites of the SiC or inside that, where it may lie lower. Relaxations ran to 0.015 eV/Å, looser than the program's default, on 6 k-points with a Gaussian smearing of 0.25 eV. Each energy is a single point on 31 k-points, at a smearing of 0.15 eV, with a search for lower electronic states, extrapolated to no smearing. In those the program solves a few k-points and interpolates to the rest, which isn't its default, and the search's trials take a coarser mesh. The other cells' meshes are about as dense. The other methods are such single points on r²SCAN's lowest structures, scaled to their own volume of Ir: PBEsol (390 eV, lengths × 0.9959) and RPBE (390 eV, lengths × 1.011). Neighbours are an element's atoms up to 1.25 times as far as its nearest. A segregation energy is a form's energy less that of the guest's lowest form in the perfect crystal, so a negative one means that the interface binds it. Whether the guest would dissolve or precipitate isn't tested.", "known_errors": "In our tests on 6 cases at interfaces, twice the area moved the lowest segregation energy by 0.04 eV on average (8% of the mean size, and at most 0.11 eV), and the change in the work of separation by 0.07 eV on average (8% of the mean size, and at most 0.18 eV). Harder searches on other potentials found a form over 0.05 eV lower, in the bulk or at the interface, in none of 20 random cases, and on the faces in 4 of 20. None of those tests had a compound wire or SiO2. ", "lab_check": "Too few measurements could be compared to pass or fail our segregation energies at interfaces. Against the only one, a loosely measured enthalpy at Al's interface with Al₂O₃, r²SCAN bound the guest too weakly, by 57% of the measured size.", "clean_interface": {"method": "r²SCAN", "surface_cells_of_wire_and_partner": [4, 3], "angle_between_their_shortest_lattice_vectors_deg": 30.0, "wire_strain_percent": 0, "partner_principal_strains_percent": [1.9, 1.9], "wire_thickness_A": 13.2, "partner_thickness_A": 10.3, "wire_atoms_in_a_full_layer": 12, "wire_atoms_added_at_the_interface": 0, "wires_outer_layers": [{"atoms": 12, "spacing_from_the_partners_first_layer_A": 2.29}], "pairs_across_the_interface": {"Ir-C": {"shortest_A": 2.82}, "Ir-Si": {"shortest_A": 2.41, "within_3.02_A": {"pairs_per_nm2": 23.4, "mean_A": 2.69}}}, "work_of_separation_J_m2": 4.42, "work_of_parting_one_layer_within_the_wire_J_m2": 4.22, "found_by": "learned potentials' searches over translations and the number of the wire's atoms, with the lowest forms relaxed in r²SCAN. The orientation and termination were chosen, and the interface was kept sharp."}, "in_the_perfect_crystal": [{"form": "in place of Ir", "r²SCAN": {"site_without_the_guest": {"neighbours": "12 Ir at a mean 2.72 Å", "Voronoi_volume_A3": 14.2}, "guest_to_neighbours_A": {"Ir": [2.76, 2.76, 2.76, 2.76, 2.76, 2.76, 2.76, 2.76, 2.76, 2.76, 2.76, 2.76]}, "guest_Voronoi_volume_A3": 14.9, "largest_move_of_the_host_A": 0.04, "guest_Bader_charge_e": 0.2, "guest_Hirshfeld_moment_muB": 0.0}, "PBEsol": {"guest_Hirshfeld_moment_muB": 0.0}, "RPBE": {"guest_Hirshfeld_moment_muB": 0.0}}], "at_the_interface": [{"form": "in place of Ir, 1.1 Å from the plane (the roomiest site)", "such_places_per_nm2": 3.91, "r²SCAN": {"site_without_the_guest": {"neighbours": "9 Ir at a mean 2.71 Å, 1 C at a mean 2.82 Å and 3 Si at a mean 2.97 Å", "Voronoi_volume_A3": 14.8}, "guest_to_neighbours_A": {"Ir": [2.7, 2.7, 2.7, 2.81, 2.81, 2.81, 2.85, 2.85, 2.86], "C": [2.71], "Si": [2.87, 2.87, 2.87]}, "guest_Voronoi_volume_A3": 15.3, "largest_move_of_the_host_A": 0.04, "guest_Bader_charge_e": 0.19, "guest_Hirshfeld_moment_muB": 0.0, "segregation_energy_eV": -0.81}, "PBEsol": {"guest_Hirshfeld_moment_muB": 0.0}, "RPBE": {"guest_Hirshfeld_moment_muB": 0.0}}, {"form": "in place of Ir, 1.1 Å from the plane", "such_places_per_nm2": 11.72, "r²SCAN": {"site_without_the_guest": {"neighbours": "1 Si at a mean 2.41 Å and 9 Ir at a mean 2.72 Å", "Voronoi_volume_A3": 14.8}, "guest_to_neighbours_A": {"Si": [2.46], "Ir": [2.7, 2.74, 2.75, 2.77, 2.79, 2.79, 2.84, 2.85, 2.86], "C": [3.24, 3.25, 3.78, 3.93]}, "guest_Voronoi_volume_A3": 15.5, "largest_move_of_the_host_A": 0.17, "guest_Bader_charge_e": 0.0, "guest_Hirshfeld_moment_muB": 0.0, "segregation_energy_eV": -0.29}}, {"form": "in place of Ir, 3.4 Å from the plane", "such_places_per_nm2": 3.91, "r²SCAN": {"site_without_the_guest": {"neighbours": "12 Ir at a mean 2.72 Å", "Voronoi_volume_A3": 14.2}, "guest_to_neighbours_A": {"Ir": [2.75, 2.75, 2.75, 2.75, 2.75, 2.75, 2.75, 2.76, 2.76, 2.76, 2.76, 2.76]}, "guest_Voronoi_volume_A3": 14.8, "largest_move_of_the_host_A": 0.05, "guest_Bader_charge_e": 0.21, "guest_Hirshfeld_moment_muB": 0.0, "segregation_energy_eV": -0.04}}, {"form": "in place of Ir, 3.4 Å from the plane (the tightest site)", "such_places_per_nm2": 11.72, "r²SCAN": {"site_without_the_guest": {"neighbours": "12 Ir at a mean 2.71 Å", "Voronoi_volume_A3": 14.2}, "guest_to_neighbours_A": {"Ir": [2.74, 2.74, 2.75, 2.75, 2.75, 2.76, 2.76, 2.76, 2.76, 2.76, 2.77, 2.78]}, "guest_Voronoi_volume_A3": 14.8, "largest_move_of_the_host_A": 0.08, "guest_Bader_charge_e": 0.22, "guest_Hirshfeld_moment_muB": 0.0, "segregation_energy_eV": 0.0}}], "lowest_form": {"segregation_energy_eV": {"r²SCAN": -0.81, "PBEsol": -0.79, "RPBE": -0.78}, "agreement": "The methods agree on the sign. In r²SCAN, PBEsol and RPBE the interface binds the guest. They span 0.03 eV, or 4% of the largest."}, "cohesion": {"method": "The cell is parted between its two materials by 13 Å of vacuum, with a dipole correction, and relaxed. The change in the work of separation is the guest's energy on the faces less that in its lowest form at the interface (Rice and Wang's measure), so a positive one strengthens it and a negative one embrittles it. This is ideal brittle parting, with no plasticity, and it matters only as far as the guest gathers there. r²SCAN relaxed 4 forms on the faces, all but one from the potential. The two materials stay joined at the cell's second interface.", "lab_check": "This sort missed its lab check, of the sign of a guest's effect on adhesion. With the guest in the lowest form that counted on either face, r²SCAN (in some cases r²SCAN+rVV10) had the right sign in 12 of 13 cases where it lowers a measured adhesion, and in 6 of 11 where it raises one (3 of 11 before we found values on oxides' faces unsound, and stopped counting them). With the guest kept on the wire's face those were 9 of 13 and 9 of 11. Most of the measurements are loose, and a bare face can be far more reactive than a real one.", "doubts": ["Some of these results are doubtful; see the notes after them."], "with_the_guest_on_the_face_of_the_wire": {"form": "added, 2.2 Å beyond the outermost plane of the face of Ir", "r²SCAN": {"guest_to_neighbours_A": {"Ir": [2.73, 2.73, 2.73]}, "largest_move_of_the_host_A": 0.04, "guest_Bader_charge_e": 0.23, "guest_Hirshfeld_moment_muB": 0.0, "change_in_work_function_eV": -0.94, "segregation_energy_eV": -1.47}, "PBEsol": {"guest_Hirshfeld_moment_muB": 0.0}, "RPBE": {"guest_Hirshfeld_moment_muB": 0.0}, "change_in_work_of_separation_eV_per_guest": {"r²SCAN": -0.65, "PBEsol": -0.56, "RPBE": -0.89}}, "with_the_guest_on_the_face_of_the_other_material": {"form": "added, 2.0 Å beyond the outermost plane of the face of SiC", "r²SCAN": {"guest_to_neighbours_A": {"Si": [2.61, 2.63, 2.63], "C": [3.18, 3.19, 3.19]}, "largest_move_of_the_host_A": 0.07, "guest_Bader_charge_e": -0.15, "guest_Hirshfeld_moment_muB": 0.33, "change_in_work_function_eV": -0.47}, "PBEsol": {"guest_Hirshfeld_moment_muB": 0.38}, "RPBE": {"guest_Hirshfeld_moment_muB": 0.34}}, "notes_on_the_results": {"doubts": ["In r²SCAN, PBEsol and RPBE, on the faces, the cell without the guest is magnetic, and the guest can change its moments.", "The clean Ir parts more easily within itself, so this isn't where the joint would break, and its own atoms may also gain by staying on the other face."]}}, "structure": {"about": "The lowest form at the interface, relaxed in r²SCAN, in Å, from the guest outwards. The interface is normal to z.", "cell": [[8.156, 4.709, 0.0], [-8.156, 4.709, 0.0], [0.0, 0.0, 23.485]], "atoms": "Ag 0.00 0.00 0.00; Ir -1.35 2.34 -0.15; Ir 2.70 0.00 -0.15; Ir -1.35 -2.33 -0.15; C 0.00 0.00 2.71; Ir 1.41 -2.43 -0.16; Ir -2.81 0.00 -0.16; Ir 1.40 2.44 -0.16; Ir 0.00 -1.57 -2.38; Ir 1.36 0.79 -2.38; Ir -1.36 0.79 -2.38; Si 1.89 0.00 2.15; Si -0.95 -1.64 2.15; Si -0.95 1.64 2.15; Ir -2.70 -1.57 -2.36; Ir 2.71 -1.56 -2.36; Ir 0.00 3.13 -2.36; Si 1.77 -3.07 2.14; Si 1.77 3.07 2.15; Si -3.55 0.00 2.14; C 2.72 1.57 2.85; C 0.00 -3.14 2.85; C -2.72 1.57 2.85; C 2.72 -1.57 2.86; C -2.72 -1.57 2.86; C 0.00 3.14 2.86; Si 0.00 0.00 4.65; Ir 4.11 -2.30 -0.14; Ir 4.10 2.31 -0.14; Ir 4.08 0.78 -2.37; Ir -4.09 0.79 -2.37; Ir 1.36 -0.79 -4.59; Ir -1.37 -0.78 -4.59; Ir 0.01 1.57 -4.59; Si 4.49 -1.64 2.15; Si 4.49 1.64 2.15; Ir -5.44 0.00 -0.17; Ir 5.44 0.00 -0.17; Ir 0.00 -3.14 -4.56; Ir -2.72 1.57 -4.56; Ir 2.72 1.57 -4.56; C 0.90 -1.56 5.31; C 0.90 1.56 5.31; C -1.81 0.00 5.31; Si 2.72 1.57 4.71; Si 0.00 -3.14 4.71; Si -2.72 1.57 4.71; Si 2.72 -1.57 4.71; Si 0.00 3.14 4.71; Si -2.72 -1.57 4.71; C 5.44 0.00 2.67; C -5.44 0.00 2.67; Ir -5.43 -1.56 -2.37; Ir 5.44 -1.57 -2.37; Ir 4.07 -0.77 -4.59; Ir -2.70 -3.14 -4.59; Ir -1.37 3.91 -4.59; Ir -4.08 -0.79 -4.59; Ir 1.35 3.93 -4.59; Ir 2.72 -3.14 -4.59; C 3.63 0.00 5.31; C -1.82 -3.15 5.31; C -1.82 3.15 5.31; Ir 0.00 0.00 -6.78; C -4.53 1.56 5.31; Si 5.44 0.00 4.65; Si -5.44 0.00 4.65; C -4.54 -1.56 5.31; Ir 6.79 0.78 -2.37; Ir -6.80 0.77 -2.37; Ir 1.35 2.36 -6.82; Ir -2.72 0.00 -6.82; Ir 2.72 0.00 -6.82; Ir 1.36 -2.35 -6.82; Ir -1.37 -2.35 -6.82; Ir -1.36 2.36 -6.82; Si 0.90 -1.57 7.20; Si 0.90 1.56 7.20; Si -1.81 0.00 7.20; Si 7.33 0.00 2.15; C 1.81 -0.01 7.81; C -0.90 1.57 7.81; C -0.91 -1.56 7.81; Si 3.63 0.00 7.19; Si -1.82 -3.15 7.19; Si -1.82 3.14 7.19; Ir 8.10 0.00 -0.14; Ir 0.00 -4.70 -6.80; Ir -4.08 2.35 -6.80; Ir 4.07 2.36 -6.80; C 1.82 -3.14 7.81; C 1.81 3.15 7.81; C -3.63 -0.01 7.81; Si -4.53 1.56 7.19; Si -4.54 -1.56 7.19; Ir 5.44 0.00 -6.79; Ir -5.44 0.00 -6.78; C -7.24 0.00 5.31; Ir -1.35 0.78 -9.00; Ir -0.01 -1.56 -9.00; Ir 1.35 0.77 -9.00; C 4.52 -1.56 7.81; C 4.54 1.57 7.81; Ir 2.71 -1.57 -9.07; Ir 0.00 3.14 -9.07; Ir -2.72 -1.57 -9.07; Si 1.82 0.01 9.71; Si -0.92 1.57 9.71; Si -0.90 -1.58 9.71; Ir 4.09 0.78 -9.00; Ir -4.09 0.78 -9.00; Si -7.24 0.00 7.19; C 0.00 0.00 10.34; Si 1.82 3.13 9.71; Si 1.80 -3.14 9.71; Si -3.62 0.01 9.71; Ir 5.43 -1.56 -9.00; Ir -5.44 -1.56 -9.00; C 7.24 -0.01 7.81; C 2.72 1.57 10.22; C 0.00 -3.14 10.22; C -2.72 1.57 10.22; C 2.72 -1.57 10.31; C 0.00 3.14 10.31; C -2.72 -1.57 10.31; Si 4.52 1.57 9.71; Si 4.54 -1.58 9.71; Ir -6.79 0.78 -9.00; Ir 6.79 0.78 -9.00; Ir 1.38 -0.78 -11.22; Ir -0.01 1.58 -11.22; Ir -1.37 -0.80 -11.22; Ir 2.72 1.57 -11.17; Ir 0.00 -3.14 -11.17; Ir -2.72 1.57 -11.17; C 5.44 0.00 10.34; C -5.44 0.00 10.34; Ir 2.70 -3.13 -11.22; Ir 1.35 3.91 -11.22; Ir -4.06 -0.78 -11.22; Ir 4.07 -0.80 -11.22; Ir -1.34 3.93 -11.22; Ir -2.73 -3.13 -11.22; Si 7.25 0.01 9.71"}, "run_times": ["relaxations with the learned potential PET-MAD, which propose the guest's sites, 3 runs (108 to 144 atoms): 192 to 294 s each on 16 vCPUs (AMD EPYC).", "r²SCAN relaxation, 10 runs (108 to 144 atoms): 135 to 880 s each on 8 vCPUs (AMD EPYC, AMD EPYC 9755, Intel Xeon).", "r²SCAN single point, with a search for lower electronic states, in the DFT code, 5 runs (108 to 144 atoms): 302 to 892 s each on 16 vCPUs (AMD EPYC, Intel Xeon).", "r²SCAN single point, with a search for lower electronic states, in the DFT code, 3 runs (108 to 144 atoms): 45 to 105 s each on one H200.", "PBEsol stresses of the perfect crystal, for its lattice, in the DFT code (1 atoms): 5 s on 16 vCPUs (AMD EPYC).", "PBEsol single point, with a search for lower electronic states, in the DFT code, 2 runs (108 to 144 atoms): 115 to 248 s each on 16 vCPUs (AMD EPYC).", "PBEsol single point, with a search for lower electronic states, in the DFT code, 3 runs (108 to 144 atoms): 19 to 70 s each on one H200.", "RPBE stresses of the perfect crystal, for its lattice, in the DFT code (1 atoms): 5 s on 16 vCPUs (AMD EPYC).", "RPBE single point, with a search for lower electronic states, in the DFT code, 2 runs (108 to 144 atoms): 173 to 389 s each on 16 vCPUs (AMD EPYC 9755, Intel Xeon).", "RPBE single point, with a search for lower electronic states, in the DFT code, 3 runs (108 to 144 atoms): 21 to 59 s each on one H200.", "r²SCAN relaxation, 4 runs (144 to 145 atoms): 684 to 1,073 s each on 16 vCPUs (AMD EPYC, AMD EPYC 9755, Intel Xeon 6975P-C).", "r²SCAN relaxation, 2 runs (144 to 145 atoms): 28 to 30 s each on one H100.", "r²SCAN single point, with a search for lower electronic states, in the DFT code, 3 runs (144 to 145 atoms): 123 to 153 s each on one H100.", "PBEsol single point, with a search for lower electronic states, in the DFT code, 3 runs (144 to 145 atoms): 59 to 97 s each on one H100.", "RPBE single point, with a search for lower electronic states, in the DFT code, 3 runs (144 to 145 atoms): 56 to 73 s each on one H100."]}